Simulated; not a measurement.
{"formula": "Ba2Bi2O5", "space_group": "P4/mmm", "property": "plasma frequency and Fermi velocity", "method": {"name": "r²SCAN", "program": "The DFT code and BoltzTraP2 26.3.1", "known_error": "In our tests on 28 metals, its plasma frequencies missed the measured ones by 13% in the median and were mostly too high, most of all in the magnets Fe and FeSn, at 1.7 and 2.6 times the measured."}, "notes": ["BoltzTraP2 interpolated the bands from 129 irreducible k-points. The sums over the Fermi surface are at 300 K, without spin–orbit coupling. The plasma frequency is Drude's, unscreened. All electrons are taken to have one mean free path λ, which isn't calculated. Correlations that make electrons heavier are left out."], "caution": "Some of these results are doubtful; see the notes after them.", "values": {"plasma_frequency_eV": 1.39, "rms_fermi_velocity_1e5_m_per_s": 5.16, "resistivity_times_mean_free_path_1e-16_ohm_m2": 133, "lowest_plasma_frequency_eV": 1.24, "highest_plasma_frequency_eV": 1.46, "resistivity_times_mean_free_path_along_best_axis_1e-16_ohm_m2": 119, "resistivity_times_mean_free_path_along_worst_axis_1e-16_ohm_m2": 172}, "structure": {"cell": {"a": 4.553, "c": 7.835}, "sites": [["Ba", "1a", 0, 0, 0], ["Ba", "1b", 0, 0, 0.5], ["Bi", "2h", 0.5, 0.5, 0.2677], ["O", "1c", 0.5, 0.5, 0], ["O", "4i", 0, 0.5, 0.263]], "relaxed_in": "r²SCAN", "starting_structure": "a calculated one from the Open Quantum Materials Database"}, "ground_state": {"method": "r²SCAN", "program": "dft", "energy_above_hull_meV_per_atom": 94, "magnetic_order": "none"}, "notes_on_the_results": {"notes": ["The plasma frequency is 1.46 eV in the ab plane and 1.24 along c, with a root mean square of 1.39. On their own k-mesh, these sums have 0.050 states per eV and atom at the Fermi level.", "The resistivity times λ is 119 × 10⁻¹⁶ Ω m² in the ab plane and 172 along c, with a harmonic mean of 133.", "In this method it has few carriers, whose number rests on a slight overlap of the bands, so these figures are only rough.", "The remaining notes are on the crystal's structure and ground state.", "The crystal lies 94 meV per atom above another structure of this formula, one from our own calculations in space group P2_1/m.", "Another structure of this formula, one from the Materials Project in space group P2_1/c, lies 92 meV per atom below the crystal.", "The ground state's bands, in r²SCAN, touch or overlap only slightly, and that functional can close a real gap."]}, "run_times": {"this_property": ["r²SCAN single point with band energies (9 atoms, 294 k-points, bands at 56 k-points): 17 s on 4 vCPUs (AMD EPYC).", "r²SCAN single point with band energies, 2 runs (9 atoms, 294 k-points): 6 s (bands at 129 k-points) and 11 s (bands at 320 k-points) on 16 vCPUs (AMD EPYC).", "BoltzTraP2, band interpolation and Boltzmann transport, 2 runs (9 atoms, 2 bands): 2 s (129 irreducible k-points) and 3 s (56 irreducible k-points) on 4 vCPUs (Intel Xeon).", "Together these used 6.0 vCPU-minutes."]}}